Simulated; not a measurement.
{"formula": "Ba4ZnN", "space_group": "I4_1/a", "property": "orbital make-up of the electronic states", "method": {"name": "r²SCAN, with Löwdin's projections of the states", "program": "our DFT code", "known_error": "In our tests on 61 crystals, our DFT code and VASP agreed within 0.05 eV on a centre and 1 point on a share nine times in ten, but another choice of orbitals often changes a share by 10 to 60% of itself, and typically moves a centre by 0.1 eV, or by 0.3 for an early metal's d and 0.7 for a metal's p."}, "notes": ["Our DFT code projects the states on free atoms' orbitals, made orthogonal by Löwdin's method, and our own script averages over energy, so counts and shares are approximate.", "The remaining notes are on the crystal's structure and ground state.", "r²SCAN can give a metal moments that are too large, or that the real one lacks, and can choose the wrong order."], "caution": "The crystal's structure or ground state is in some doubt; see the notes after the results.", "structure": {"origin_choice": 2, "cell": {"a": 7.593, "c": 17.677}, "sites": [["Ba", "16f", 0.1511, 0.0087, 0.6992], ["Zn", "4a", 0, 0.25, 0.125], ["N", "4b", 0, 0.25, 0.625]], "relaxed_in": "r²SCAN", "starting_structure": "a calculated one from the Alexandria database"}, "values": {"filled_shells": null, "shares_at_the_fermi_level_percent": null}, "ground_state": {"method": "r²SCAN", "program": "our DFT code", "energy_above_hull_meV_per_atom": 65, "magnetic_order": "ferromagnetic", "kind_of_order_is_decided_in_this_method": false}, "notes_on_the_results": {"notes": ["A run for this analysis departs from the ground state's: a moment differs by 0.22 μB. So one of the two isn't converged, or they are in different states. For that reason its figures, which follow, don't count as the crystal's values. Filled states per atom, of the shells that this analysis covers, with their centre, and in brackets their mean energies around the 10% and the 90% mark: Ba 5p, 6.0 electrons at −14.27 eV (−14.80 to −13.64); Zn 3d, 10.0 electrons at −7.24 eV (−7.27 to −7.19); N 2p, 4.7 electrons at −2.19 eV (−2.36 to −1.82). Energies are from the Fermi level, and states are counted down to −12 eV, or −17 for Ba 5p and Zn 3d. A shell may have gaps between its marks, and a little weight in a distant band can pull either one far out.", "A run for this analysis departs from the ground state's: a moment differs by 0.22 μB. So one of the two isn't converged, or they are in different states. For that reason its figures, which follow, don't count as the crystal's values. States at the Fermi level, per eV and per atom of each element: Ba 5d 0.215, Zn 3d 0.001 and N 2p 0.027. So the states there are 70% Ba 5d, 2% N 2p and 27% in other orbitals. The d shell of Ba is wide enough to take in part of its neighbours' states, so its share can be too high. All the states, of both spins, per eV and atom: 0.204 at the Fermi level. Below it they average 0.591 over 0.3 eV and 0.556 over 1.5 eV, and above it 0.827 and 1.134. Averaged over about 0.1 eV, the curve that gives those means has 0.594 at its own Fermi level, so the figures at the Fermi level depend much on how the states are smeared and sampled. Within 1.5 eV of the Fermi level, and averaged over about 0.1 eV, that density is highest (1.62) at +1.20 eV. Unaveraged, it is under 0.002, as in a gap or a very light band, from about −1.98 to −1.43 eV.", "The remaining notes are on the crystal's structure and ground state.", "The magnetic order is undecided, since a rougher run with opposed spins, which are slight within the atomic spheres, ended near or below parallel spins and wasn't followed up."]}, "run_times": {"this_property": ["Our DFT code, r²SCAN single point with density of states, 4 runs (12 atoms, 10×10×10 k-mesh for the density of states, spin-polarised): from 2.6 min (5×5×5 k-mesh) to 6.2 min (8×8×8 k-mesh) on 16 vCPUs, summing to 14 min.", "Of these, the runs added for the analysis of the shells (methods run: r²SCAN) used 2.4 vCPU-hours.", "Of these, the runs added for the analysis of the Fermi level (methods run: r²SCAN) used 86 vCPU-minutes.", "A calculation may also rest on runs that weren't added for it."]}}